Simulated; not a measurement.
{"formula": "La2MgIr2", "space_group": "C2/c", "property": "optical response and colour of a metal", "method": {"name": "r²SCAN", "program": "dft", "known_error": "In our tests on 21 metals, its reflectance near 633 nm missed the measured one by 4 percentage points in the median, but by 19 to 28 in copper, TiN and AuAl₂, and in an earlier test by 38 in VN."}, "notes": ["The spectrum is that of independent particles, without local fields or spin–orbit coupling. The free electrons' damping isn't calculated, but taken as 0.1 eV. The transitions between bands are smeared by 0.1 eV, and their lifetimes, which would smooth peaks and dips, are left out.", "A reflectance is a flat surface's at normal incidence, and the colour is that of its mirror reflection in daylight. They and ε are means over polarisations. The film is free-standing and has that mean ε, and the sunlight is AM1.5G. The sphere is far smaller than the wavelength, and a value for a range is a mean over photon energy. The dip is the lowest clear local minimum from 390 to 750 nm, and its place is only rough.", "r²SCAN misplaces the f levels of La, so the transitions from or to them are unreliable.", "The lowest plasmon is taken as the first energy at which ε₁ rises through zero with an ε₂ under 2, or under 5 if that zero is sharp. The strongest peak of energy loss can lie far higher. Over 8 eV ε₁ often grazes zero, so the plasmon can be many eV wide, and another zero could have counted. Its energy hasn't been tested against measurement."], "structure": {"cell": {"a": 10.397, "b": 5.696, "c": 8.345, "beta": 108.73}, "sites": [["La", "8f", 0.1465, 0.1491, 0.148], ["Mg", "4e", 0, 0.6141, 0.25], ["Ir", "8f", 0.1392, 0.3446, 0.5227]], "relaxed_in": "r²SCAN", "starting_structure": "a calculated one from the Alexandria database"}, "values": {"unscreened_plasma_energy_of_free_electrons_eV": 2.28, "least_unscreened_plasma_energy_over_polarisations_eV": 1.9, "polarisation_of_plasmon_and_onset": "in the direction in which the crystal conducts best", "lowest_plasmon_eV": 11.43, "interband_onset_eV": null, "reflectance_percent": {"450 nm": 50, "550 nm": 48, "633 nm": 51, "650 nm": 52}, "permittivity_at_633_nm": {"ε1": 2.9, "ε2": 20}, "dip_in_reflectance": {"wavelength_nm": 520, "reflectance_percent": 47}, "interband_ε2": {"0.5 eV": 61, "0.75 eV": 36, "1 eV": 27, "1.25 eV": 25, "1.5 eV": 25, "2 eV": 19, "3 eV": 17, "5 eV": 8.4}, "colour_CIELAB": {"L*": 75, "a*": 4, "b*": -2, "C*": 4}, "sunlight_absorbed_by_an_opaque_piece_percent": 47, "daylight_through_a_10_nm_film_percent": 25, "width_of_hyperbolic_range_eV": 0.0, "absorption_of_a_small_sphere_in_water_um2_per_um3": {"400 to 700 nm": 13, "700 to 1350 nm": 4.9}, "mean_interband_ε2_from_800_to_2500_nm": 31}, "ground_state": {"method": "r²SCAN", "program": "dft", "energy_above_hull_meV_per_atom": 29, "magnetic_order": "none"}, "notes_on_the_results": {"notes": ["The free electrons' plasma energy is 2.28 eV (2.7 at 4° from c, 2.2 nearly perpendicular to the bc plane and 1.9 along b). The plasmon is given for light polarised in the direction in which the crystal conducts best. That polarisation's ε₁ first rises through zero at 0.74 eV, but with an ε₂ of 31 that is too damped to count as a plasmon. The lowest zero that is sharp, or has little loss, is the plasmon at 11.43 eV.", "For light polarised in the direction in which the crystal conducts best, the ε₂ of the transitions between bands is already over 1 at 0.3 eV, the lowest energy that is looked at, so no onset is given. A clear window, in which it stays under 1 just above the plasmon, is looked for only where the plasmon lies under 5 eV.", "At 633 nm, by axis, ε is −1.3 + 19i at 33° from a, 3.6 + 20i at 51° from c and 6.5 + 20i along b. Depending on the polarisation, the reflectance runs from 50 to 53%, a contrast of 4 points by the unrounded values.", "The absorption of a small sphere of it in water has no strong, clear peak between 0.5 and 5 eV, but rises to 67 μm² per μm³ by 5 eV. The sphere's plasmon needs ε₁ near −3.5 and a small ε₂.", "From 2.76 eV to 3.68 eV, ε₁ is negative for one polarisation and positive for another, and that is the widest of several such stretches. But to count as hyperbolic it has to be larger in size than ε₂ in both, and no such range is 0.05 eV wide. Within that stretch it comes nearest at 3.20 eV, where ε is −3.5 + 15i along a and 2.3 + 15i perpendicular to the ab plane."]}, "run_times": {"this_property": ["r²SCAN single point with independent-particle optics (10 atoms, 240 k-points, 201 bands, k·p interpolation between the k-points): 3.4 min on 4 vCPUs (AMD EPYC)."]}}